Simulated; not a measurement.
{"material": "amorphous SiO₂/largely crystalline HfO₂ with an oxide layer of 75% Al and 25% Ba", "family": "dipole layers between amorphous silica and largely crystalline hafnia", "design": {"dopant": "Ba", "codopant": "Al", "share": 75}, "added_cations_1e14_per_cm2": {"Al": 5.44, "Ba": 1.81}, "method": "Learned potentials made this structure. NEP89 quenched the two films, and PET-MAD relaxed them, and then, with every mass set to 25 u, melted the middle of the stack at 5000 K, held it at 3200 K for 4.5 ps, cooled it to 1400 K in 9 ps and then to 100 K, and relaxed it. r²SCAN at 500 eV (PAW, Γ point, dipole correction) then relaxed it for up to 12 steps, towards 0.12 eV/Å. Atoms tagged 0 stayed where the potentials put them, and those tagged 2 moved as one body. The undoped stacks' and crystalline oxides' values were calculated beforehand in the DFT code, with the same PAW files. A threshold shift is the vacuum step of a blank, which is the same stack with a layer of HfO₂, less this stack's.", "check_against_measurements": "This method missed its check: for six elements, differences between mean shifts were 0.32 V off, where 0.25 was allowed and predicting no change gives 0.44. That supports a large change's direction, and not its size. The other quantities are unchecked. Measured with Al alone, in other stacks: +40 mV for each 10¹⁴/cm² (Suarez-Segovia et al., IEEE Electron Device Letters), and +0.12 V for 0.56 nm of its oxide (Zheng et al., IEEE Transactions on Electron Devices, 2022). No measured shift was compared for Ba.", "limits": "There is no silicon channel, gate metal or fixed charge, and the layer was put at the interface by hand. The potentials have no explicit long-range electrostatics. PET-MAD's energies favour large dipoles more than r²SCAN's do, so it probably exaggerates differences between layers. The slab's free faces can set its gap. The melt's height is fixed by an assumed volume for each oxide, which the added thickness mostly repeats.", "note": "This is one small glass. Its step scatters from glass to glass by 0.6 to 1.2 V, depending on the layer, so only the mean of many is a prediction. A state's shares are as the DFT code divides it among the atoms, and another division would give other shares.", "zero_of_the_shifts": "The blank only adds HfO₂ to HfO₂, which should shift nothing, yet its vacuum step lies 0.26 ± 0.05 V from that of the stack with no layer, for an unknown cause. So the zero of these shifts is unsure by about that much, and those from the blank were mostly more negative than the measured ones.", "threshold_shift_of_all_cells_V": {"mean": -0.43, "standard_error": 0.08, "cells": 127, "mean_from_the_stack_with_no_layer": -0.165}, "r2SCAN": {"vacuum_step_hafnia_less_silica_eV": -0.743, "slab_gap_eV": 4.328, "highest_filled_state_shares": {"O": 0.96, "Si": 0.0, "Hf": 0.04, "Ba": 0.0, "Al": 0.0}, "lowest_empty_state_shares": {"O": 0.61, "Si": 0.12, "Hf": 0.2, "Ba": 0.03, "Al": 0.05}, "threshold_shift_V": -0.639, "largest_force_left_eV_per_angstrom": 0.253, "dopants": {"Al": {"effective_coordination_number": 3.9, "oxygen_bond_angstrom": 1.772, "share_of_its_oxygens_on_Si": 0.57, "share_of_its_oxygens_on_Hf": 0.52}, "Ba": {"effective_coordination_number": 6.27, "oxygen_bond_angstrom": 2.824, "share_of_its_oxygens_on_Si": 0.38, "share_of_its_oxygens_on_Hf": 0.62}}, "Si_O_Si_bridges": 40, "oxygens_on_one_Si": 17, "O_O_bonds": 0}, "structure_from_the_learned_potentials": {"cell_angstrom": [10.5, 10.5, 29.0], "elements": "O O O O O O O O Si O Si O O O Si O Si O O Si O Si O O Si Si Si O O O Si O O O Si O Si O O O Si O O O O O O O O Si Si Si Si O Si O O O O Si O O Si O Si O Si O O O Si Si Hf O O Hf Hf O O O O Hf O O O O O Hf O Hf O O O O Hf O O Hf O Hf O Hf O O O O O O Hf O O O O Hf Hf Hf O Hf O O Hf O O O Hf O Hf O O O Hf Hf O O Hf O Hf O O O Hf O Hf O O Ba Ba O O O O O Al O Al O Al O O Al O Al Al", "tags": "0010101011011011001010000001111001010101011010001010001011110011101010112121222212122121111211212112121222112222121121221121221221221121111212111111111111111111111", "positions_angstrom": [[5.346, 7.885, 5.602], [6.791, 5.822, 6.003], [6.388, 8.054, 10.036], [0.037, 2.566, 6.818], [7.784, 9.049, 12.044], [3.437, 4.273, 8.237], [6.728, 7.879, 16.525], [1.665, 0.792, 5.85], [3.767, 9.21, 10.978], [6.457, 0.9, 10.42], [1.586, 2.216, 6.612], [7.183, 4.858, 9.939], [9.899, 7.408, 11.144], [2.336, 8.826, 7.348], [7.908, 0.806, 9.635], [4.259, 5.239, 11.233], [7.77, 0.373, 6.451], [4.191, 5.452, 5.978], [0.239, 4.768, 16.099], [1.474, 7.513, 7.825], [4.816, 1.858, 12.362], [8.383, 5.905, 6.272], [7.542, 0.557, 8.046], [5.347, 9.317, 7.798], [9.937, 8.491, 6.062], [5.214, 8.133, 8.913], [2.143, 9.734, 5.987], [1.826, 2.982, 10.263], [4.962, 8.818, 12.034], [3.835, 8.182, 9.739], [8.916, 2.437, 11.881], [5.153, 6.782, 7.998], [8.458, 3.424, 8.137], [1.803, 1.21, 12.477], [2.932, 2.97, 9.052], [3.981, 0.194, 10.447], [5.375, 6.476, 6.4], [7.939, 3.527, 12.689], [8.534, 5.994, 7.897], [2.275, 9.153, 11.535], [9.028, 3.075, 6.639], [5.7, 3.822, 14.203], [9.908, 5.114, 9.857], [8.937, 9.77, 6.152], [1.423, 5.682, 11.478], [9.098, 7.178, 5.525], [3.725, 9.862, 5.546], [1.899, 6.135, 7.045], [8.626, 2.182, 10.308], [8.52, 4.809, 9.007], [6.442, 8.135, 11.736], [2.922, 4.879, 6.806], [5.168, 9.394, 6.17], [10.449, 7.977, 7.516], [1.54, 10.045, 12.678], [0.84, 8.941, 5.283], [8.97, 10.14, 9.958], [10.442, 3.027, 12.111], [2.566, 3.758, 12.637], [1.513, 2.708, 11.83], [6.382, 10.398, 5.737], [2.355, 1.893, 7.998], [0.365, 6.34, 10.403], [4.36, 2.558, 9.769], [7.248, 3.391, 14.209], [8.192, 1.866, 5.942], [4.954, 1.441, 10.804], [2.261, 3.598, 6.014], [1.367, 7.076, 9.368], [8.988, 4.465, 5.787], [2.909, 5.412, 12.14], [5.866, 8.636, 15.369], [3.889, 2.334, 23.292], [8.751, 10.167, 15.299], [2.6, 4.087, 23.662], [7.589, 10.41, 13.787], [1.223, 4.086, 22.192], [0.101, 9.336, 21.896], [7.881, 5.829, 21.701], [7.875, 9.331, 21.701], [1.734, 2.628, 17.595], [3.885, 9.334, 23.293], [6.622, 8.544, 13.974], [5.354, 5.835, 21.894], [5.04, 7.584, 23.713], [6.715, 4.07, 20.093], [2.627, 9.334, 21.709], [5.346, 7.537, 18.223], [1.503, 0.508, 19.93], [4.568, 0.48, 17.174], [4.357, 8.1, 15.477], [7.845, 7.583, 23.654], [5.74, 9.532, 18.342], [2.084, 5.509, 17.722], [1.222, 7.587, 22.194], [8.398, 7.694, 18.738], [2.594, 0.584, 23.664], [2.1, 9.084, 19.311], [1.37, 7.36, 20.108], [3.891, 5.834, 23.29], [9.26, 2.305, 16.82], [6.474, 4.086, 22.187], [6.348, 7.649, 20.051], [10.286, 7.587, 23.717], [5.041, 4.085, 23.715], [2.597, 7.587, 23.665], [8.379, 10.02, 17.857], [1.376, 4.119, 20.082], [9.134, 9.334, 23.285], [2.631, 5.838, 21.709], [0.103, 2.336, 21.896], [5.35, 9.336, 21.897], [3.936, 3.886, 19.543], [9.136, 2.335, 23.286], [7.822, 1.059, 16.629], [4.017, 2.777, 14.157], [5.037, 0.585, 23.717], [2.313, 2.38, 19.475], [7.844, 0.587, 23.65], [10.284, 0.585, 23.714], [0.647, 6.863, 16.972], [3.046, 9.84, 17.634], [7.847, 4.088, 23.663], [6.041, 10.255, 15.711], [6.467, 0.586, 22.185], [7.878, 2.343, 21.702], [7.364, 9.431, 19.576], [0.106, 5.837, 21.901], [10.288, 4.084, 23.716], [6.625, 0.762, 20.094], [1.22, 0.586, 22.192], [9.135, 5.833, 23.288], [2.907, 3.917, 15.279], [6.124, 5.778, 18.192], [6.47, 7.586, 22.184], [3.588, 7.458, 19.032], [2.72, 5.604, 19.645], [7.252, 1.813, 14.701], [6.237, 1.904, 17.611], [2.629, 2.332, 21.71], [7.69, 5.763, 19.379], [5.351, 2.336, 21.896], [5.653, 2.512, 19.479], [8.896, 4.915, 18.137], [6.63, 6.574, 12.123], [9.502, 6.201, 13.777], [1.004, 0.302, 16.25], [3.836, 1.357, 15.536], [10.492, 9.669, 12.549], [3.128, 6.543, 13.247], [8.162, 4.295, 15.197], [8.674, 1.043, 12.617], [1.83, 4.096, 16.609], [9.414, 7.346, 16.087], [9.218, 4.064, 16.65], [0.75, 8.654, 17.884], [5.976, 5.417, 11.01], [1.585, 7.26, 15.39], [4.04, 1.398, 18.951], [9.41, 9.114, 11.267], [2.237, 9.518, 14.047], [8.407, 8.333, 17.074], [2.909, 7.843, 14.437]]}, "structure_after_r2SCAN": {"cell_angstrom": [10.5, 10.5, 29.0], "elements": "O O O O O O O O Si O Si O O O Si O Si O O Si O Si O O Si Si Si O O O Si O O O Si O Si O O O Si O O O O O O O O Si Si Si Si O Si O O O O Si O O Si O Si O Si O O O Si Si Hf O O Hf Hf O O O O Hf O O O O O Hf O Hf O O O O Hf O O Hf O Hf O Hf O O O O O O Hf O O O O Hf Hf Hf O Hf O O Hf O O O Hf O Hf O O O Hf Hf O O Hf O Hf O O O Hf O Hf O O Ba Ba O O O O O Al O Al O Al O O Al O Al Al", "tags": "0010101011011011001010000001111001010101011010001010001011110011101010112121222212122121111211212112121222112222121121221121221221221121111212111111111111111111111", "positions_angstrom": [[5.346, 7.885, 5.602], [6.791, 5.822, 6.003], [6.2, 7.69, 10.158], [0.037, 2.566, 6.818], [7.644, 9.046, 11.989], [3.437, 4.273, 8.237], [6.531, 7.78, 16.276], [1.665, 0.792, 5.85], [3.65, 9.252, 10.835], [6.416, 0.854, 10.367], [1.586, 2.216, 6.612], [7.19, 4.921, 9.919], [9.839, 7.428, 11.111], [2.336, 8.826, 7.348], [7.886, 0.808, 9.63], [4.208, 5.44, 11.042], [7.77, 0.373, 6.451], [4.191, 5.452, 5.978], [-0.156, 4.647, 15.848], [1.474, 7.513, 7.825], [4.845, 1.614, 12.367], [8.383, 5.905, 6.272], [7.542, 0.557, 8.046], [5.347, 9.317, 7.798], [9.937, 8.491, 6.062], [5.214, 8.133, 8.913], [2.143, 9.734, 5.987], [1.728, 2.973, 10.172], [4.803, 8.86, 11.92], [3.772, 8.226, 9.612], [8.822, 2.449, 11.881], [5.153, 6.782, 7.998], [8.458, 3.424, 8.137], [1.789, 1.248, 12.432], [2.932, 2.97, 9.052], [3.92, 0.216, 10.281], [5.375, 6.476, 6.4], [7.815, 3.52, 12.658], [8.534, 5.994, 7.897], [2.143, 9.233, 11.346], [9.028, 3.075, 6.639], [5.377, 3.819, 14.002], [9.906, 5.116, 9.849], [8.937, 9.77, 6.152], [1.375, 5.699, 11.453], [9.098, 7.178, 5.525], [3.725, 9.862, 5.546], [1.899, 6.135, 7.045], [8.57, 2.186, 10.303], [8.52, 4.809, 9.007], [6.278, 8.092, 12.013], [2.922, 4.879, 6.806], [5.168, 9.394, 6.17], [10.449, 7.977, 7.516], [1.481, 10.064, 12.567], [0.84, 8.941, 5.283], [8.925, 10.132, 9.959], [10.369, 3.019, 12.096], [2.588, 3.759, 12.435], [1.44, 2.735, 11.743], [6.382, 10.398, 5.737], [2.355, 1.893, 7.998], [0.332, 6.366, 10.39], [4.323, 2.601, 9.842], [6.923, 3.402, 14.081], [8.192, 1.866, 5.942], [4.922, 1.396, 10.767], [2.261, 3.598, 6.014], [1.35, 7.09, 9.366], [8.988, 4.465, 5.787], [2.908, 5.452, 12.016], [5.638, 8.557, 15.208], [3.319, 2.127, 22.963], [8.36, 10.154, 15.079], [2.03, 3.88, 23.333], [7.216, 10.52, 13.596], [0.653, 3.879, 21.863], [-0.469, 9.129, 21.567], [7.311, 5.622, 21.373], [7.305, 9.124, 21.372], [1.253, 2.43, 17.27], [3.315, 9.127, 22.964], [6.285, 8.499, 13.745], [4.784, 5.628, 21.565], [4.47, 7.377, 23.384], [6.164, 3.908, 19.755], [2.057, 9.127, 21.381], [4.766, 7.342, 17.732], [0.969, 0.325, 19.622], [4.11, 0.281, 16.941], [4.144, 7.958, 15.47], [7.275, 7.376, 23.325], [5.24, 9.299, 17.988], [1.704, 5.309, 17.431], [0.652, 7.38, 21.865], [7.997, 7.533, 18.563], [2.024, 0.377, 23.335], [1.598, 8.908, 19.031], [0.852, 7.154, 19.75], [3.321, 5.627, 22.961], [8.835, 2.232, 16.682], [5.904, 3.879, 21.858], [5.822, 7.426, 19.698], [9.716, 7.38, 23.388], [4.471, 3.878, 23.386], [2.027, 7.38, 23.336], [7.942, 9.875, 17.651], [0.866, 3.933, 19.751], [8.564, 9.127, 22.956], [2.061, 5.631, 21.38], [-0.467, 2.129, 21.567], [4.78, 9.129, 21.568], [3.425, 3.675, 19.272], [8.566, 2.128, 22.957], [7.423, 0.97, 16.488], [3.764, 2.661, 13.998], [4.467, 0.378, 23.388], [1.782, 2.188, 19.166], [7.274, 0.38, 23.321], [9.714, 0.378, 23.385], [0.298, 6.727, 16.769], [2.56, 9.642, 17.347], [7.277, 3.88, 23.334], [5.703, 10.176, 15.453], [5.897, 0.379, 21.856], [7.308, 2.136, 21.373], [6.834, 9.192, 19.281], [-0.464, 5.63, 21.572], [9.718, 3.877, 23.387], [6.05, 0.514, 19.79], [0.65, 0.379, 21.863], [8.565, 5.626, 22.959], [2.534, 3.726, 15.057], [5.635, 5.642, 17.803], [5.9, 7.379, 21.855], [3.104, 7.264, 18.74], [2.273, 5.39, 19.359], [6.89, 1.83, 14.579], [5.76, 1.728, 17.373], [2.059, 2.125, 21.381], [7.14, 5.626, 19.095], [4.781, 2.129, 21.568], [5.14, 2.304, 19.217], [8.498, 4.848, 17.958], [6.544, 6.503, 12.228], [9.147, 6.037, 13.564], [0.546, 0.144, 15.931], [3.492, 1.206, 15.304], [10.422, 9.755, 12.495], [3.091, 6.51, 13.204], [7.751, 4.306, 15.117], [8.549, 1.059, 12.614], [1.412, 3.92, 16.337], [9.104, 7.218, 15.848], [8.831, 3.988, 16.497], [0.197, 8.56, 17.626], [5.927, 5.805, 10.717], [1.337, 7.223, 15.274], [3.521, 1.209, 18.659], [9.308, 9.114, 11.286], [2.173, 9.438, 13.892], [8.161, 8.187, 16.93], [2.692, 7.762, 14.362]]}, "run_times": ["melt and quench of 2 cells with the learned potential PET-MAD, 64 runs (163 atoms): 2,420 to 5,878 s each on 4 vCPUs (AMD EPYC, Intel Xeon).", "r²SCAN relaxation, 127 runs (163 atoms): 106 to 1,000 s each on 16 vCPUs (AMD EPYC, Intel Xeon).", "HSE06 single point, 4 runs (163 atoms): 404 to 1,352 s each on 16 vCPUs (AMD EPYC, Intel Xeon)."]}